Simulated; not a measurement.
{"formula": "YOF", "space_group": "Pnma", "property": "point defect", "of": {"defect": "Ni on Y's site"}, "method": {"name": "r²SCAN supercell at one k-point, searched from several starting structures in PBEsol, relaxed in VASP, given its energies by single points in our DFT code, corrected for its size, and set against HSE06's band edges", "program": "VASP 6.6.1 for the supercells' structures, with our DFT code for their energies, our DFT code for the band edges and the permittivity, and pydefect 0.10.1 for the correction", "known_error": "Twenty-nine levels of Ti to Cu, nearly all in tetrahedral semiconductors, were 0.2 eV from measured ones on average, but both in gaps of over 3.5 eV were 0.8 too high; formation energies were 0.5 eV off for Schottky and Frenkel pairs, nearly all in halides, and a like calculation of neutral oxygen vacancies was 0.8 eV off. All those tests but the oxygen vacancies' had VASP's energies for the supercells, and not our DFT code's. The cells weren't relaxed again in our DFT code, which would usually change the energies only slightly. A capture's relaxation and emission peak are more sensitive to that."}, "notes": ["Charges from +1 to −3 were calculated, in a supercell of 96 atoms whose images lie 11.0 Å apart. There, at one mean-value k-point, away from Γ, VASP relaxed 24 defect structures with PBEsol, and then, with r²SCAN, the best at each charge that the defect held. A relaxation stops, often at its first step in the second functional, once it is predicted to gain under 4 meV more in the first or 8 meV in the second, and that gain is counted. One that runs out of steps may have up to 50 meV left. The size correction (after Kumagai and Oba) uses a static permittivity of 8.4 to 13.8 by axis.", "The remaining notes are on the crystal's structure and ground state.", "The gap in r²SCAN is typically 20 to 30% too narrow, by our tests."], "caution": "Some of these results are doubtful; see the notes after them.", "values": {"host_band_gap_eV": 6.66, "stable_charges": [1, 0, -1, -2], "transition_levels": [{"charges": "+1/0", "above_valence_band_eV": 0.73, "below_conduction_band_eV": 5.93}, {"charges": "0/-1", "above_valence_band_eV": 2.58, "below_conduction_band_eV": 4.07}, {"charges": "-1/-2", "above_valence_band_eV": 4.5, "below_conduction_band_eV": 2.15}], "formation_energy_with_fermi_level_at_valence_band_top_eV": {"+1": 0.79, "0": 1.52, "-1": 4.1, "-2": 8.6, "-3": 15.31}, "formation_energy_with_fermi_level_in_mid_gap_eV": 0.77, "growth_for_these_energies": {"favours_the_defect": "most", "chemical_potentials_from_elements_at_0_K_eV": {"Ni": -1.24, "Y": -8.11}, "in_equilibrium_with": ["O₂ gas at 1000 K and 1 bar", "solid NiO from the Materials Project", "solid Y₃O₂F₅ (structure by analogy)"]}, "unpaired_electrons": {"+1": 2, "0": 1, "-1": null, "-2": 1}, "capture_of_a_carrier": {"charge_before": 0, "captures": "electron", "zero_phonon_line_eV": 4.07, "relaxation_energy_eV": 1.4, "mean_phonon_energy_meV": 72, "huang_rhys_factor": 19.4, "classical_barrier_to_nonradiative_capture_eV": 1.27, "emission_peak_if_radiative_eV": 2.67, "emission_width_at_300_K_eV": 0.8}}, "structure": {"cell": {"a": 10.961, "b": 3.697, "c": 4.064}, "sites": [["Y", "4c", 0.1014, 0.25, 0.2467], ["O", "4c", 0.0165, 0.25, 0.7449], ["F", "4c", 0.2736, 0.25, 0.5884]], "relaxed_in": "r²SCAN", "starting_structure": "a calculated one from the Alexandria database"}, "ground_state": {"method": "r²SCAN", "program": "our DFT code", "energy_above_hull_meV_per_atom": 19, "magnetic_order": "none"}, "notes_on_the_results": {"notes": ["Aligned by the mean electrostatic potential, HSE06's valence-band top lies 0.73 eV below r²SCAN's, and its conduction-band bottom 0.32 eV above r²SCAN's, whose gap is 5.61 eV with the supercell's settings. Unless it is said below, a deep level stays put while those edges move, so its depth changes by that edge's shift.", "The formation energies and levels are from single points in our DFT code with r²SCAN, at the same k-point, on the structures that VASP relaxed: the perfect cell's and the defect's at charges of +1, 0, −1, −2 and −3. The elements' energies are our DFT code's too, as the chemical potentials are. The structures, the spins, the orbitals that decide which states count and the relaxation that follows a capture are VASP's. So are r²SCAN's own gap and band edges above, and the energy by which the perfect crystal traps a carrier, which therefore compares only roughly with the energies here.", "At a charge of −1, with two unpaired electrons and 83% of the atoms' spin on one Ni, it has 4 O at 1.95 to 2.04 Å, where Y had 4 O at 2.23 to 2.26 Å and 3 F at 2.34 to 2.39 Å (of which 3 F are now 3.08 to 3.12 Å away), and lies 0.7 Å off the site. At a charge of −2, with one unpaired electron and 84% of the atoms' spin on one Ni, it has 4 O at 1.99 to 2.06 Å, where Y had 4 O at 2.23 to 2.26 Å and 3 F at 2.34 to 2.39 Å (of which 3 F are now 3.48 Å away), and lies 1.1 Å off the site. At a charge of 0, with one unpaired electron and 80% of the atoms' spin on one Ni, it has 4 O at 1.81 to 1.90 Å, where Y had 4 O at 2.23 to 2.26 Å and 3 F at 2.34 to 2.39 Å (of which 3 F are now 3.28 to 3.34 Å away), and lies 0.9 Å off the site. At a charge of +1, with two unpaired electrons and 57% of the atoms' spin on one Ni, it has 4 O at 1.80 Å, where Y had 4 O at 2.23 to 2.26 Å and 3 F at 2.34 to 2.39 Å (of which 3 F are now 3.22 to 3.36 Å away), and lies 0.9 Å off the site.", "At a charge of 0 the defect can capture an electron from the conduction-band bottom, which frees 4.07 eV. The atoms then move, by 2.5 amu^½ Å in mass-weighted distance, and give 1.40 eV to phonons, so the emission peaks at 2.67 eV. Of that relaxation, 0.40 eV is the correction for the cell's size, mostly for the ions' polarisation beyond it. The motion and its forces are only those within the cell. By the forces that set off that motion, the phonons' mean energy is 72 meV, and so the Huang–Rhys factor is 19. That makes the band 0.75 eV wide at half its height in the cold, and 0.80 eV at 300 K. The two states' parabolas cross 1.3 eV up, which is the classical barrier to capture without light. Any error in HSE06's gap passes into these energies. Stiff modes rule the phonons' mean energy, so the Huang–Rhys factor is a lower bound. This isn't the light of a transition within Ni's own d or f shells, which wasn't calculated. The electron is taken from its band's edge, though by this method it first traps itself in this crystal, by 0.69 eV, which would lower the zero-phonon line by as much. In our tests in GaN, this method's emission peaks were 0.15 to 0.9 eV too low.", "At a charge of +1 at least one starting structure didn't settle, or rearranged the whole cell, and is left out. Where Ni has a partly filled d or f shell, its levels are less sure, since r²SCAN misplaces such a shell. The spin isn't settled, since with no unpaired electrons the charge of −1 lies only about 0.01 eV higher than with two.", "F₂ and O₂ are taken as no richer than at 1000 K and 1 bar, and all else is at 0 K. With the Fermi level less than 2.55 eV below the conduction-band bottom its energy is below zero, so it would form until it had pushed the Fermi level back.", "The level (+1/0) lies inside r²SCAN's own valence band, and would leave the gap if it moved with that edge to HSE06's. By this method, the last hole at a charge of +1 is bound hardly more deeply, if at all, than one that traps itself in the perfect crystal, which gains 0.75 eV with its self-interaction avoided. So it may belong or pass to the host, and that charge may not be stable. Only the nearest neighbours are listed, so longer bonds may be left out. HSE06 often makes so wide a gap too narrow, by a few tenths of an eV or, in the widest, by over 2 eV, so levels may lie further from one edge or both than is given, and one just inside the true gap may be missed. The edges' error also passes into the formation energies of charged states, and of those with a shallow or localised carrier.", "The remaining notes are on the crystal's structure and ground state.", "The crystal lies 19 meV per atom above another structure of this formula, a measured one (COD 2106385) in space group R-3m."]}, "run_times": {"this_property": ["Our DFT code, r²SCAN single point (12 atoms, 60 k-points): 7 s on 4 vCPUs (AMD EPYC).", "Our DFT code, HSE06 single point (12 atoms, 36 k-points): 25 s on 16 vCPUs (AMD EPYC).", "Our DFT code, r²SCAN single point with band energies (12 atoms, 120 k-points, bands at 4 k-points): 13 s on 4 vCPUs (AMD EPYC).", "Our DFT code, r²SCAN DFPT Γ-point phonons, permittivity and Born charges with their ground state (12 atoms, 60 k-points, further k-points of its own for the field's response): 19 s on 16 vCPUs (AMD EPYC).", "pydefect, finite-size charge corrections, 28 runs: 2 to 4 s each on 4 vCPUs (AMD EPYC), summing to 71 s.", "Our DFT code, r²SCAN single point, 6 runs (96 atoms, 1 k-point): from 34 s to 2.7 min (spin-polarised, charged cell) on 4 vCPUs (Intel Xeon), summing to 8.5 min.", "Its runs, timed or not, include those on the perfect crystal, and any on an element, but not those behind its hull of competing phases."]}}